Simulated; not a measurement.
{"formula": "Ta2PdSe4S2", "space_group": "C2/m", "property": "electric field gradients and quadrupole couplings", "method": {"name": "r²SCAN+rVV10", "program": "dft", "known_error": "In our tests on 74 crystals, 83 quadrupole couplings of various elements lay typically 10% from the measured ones, and within 25% four times in five, though small ones can be far off."}, "notes": ["The gradients are for atoms at rest. Vzz is the tensor's principal value of largest size. A coupling is the size of eQVzz/h, for the isotope's tabulated quadrupole moment Q (Stone, IAEA, INDC(NDS)-0833, 2021). A site's number counts its element's sites in the structure's order.", "Spin–orbit coupling is left out, which can move the gradients at and beside Ta. In our tests it moved some heavy elements' by next to nothing, and Bi's in Bi₂Se₃ by over half."], "caution": "Some of these results are doubtful; see the notes after them.", "structure": {"cell": {"a": 12.397, "b": 3.335, "c": 10.189, "beta": 114.81}, "sites": [["Pd", "2a", 0, 0, 0], ["Ta", "4i", 0.3232, 0, 0.7139], ["Se", "4i", 0.0031, 0, 0.2431], ["Se", "4i", 0.3399, 0, 0.4543], ["S", "4i", 0.2066, 0, 0.125]], "relaxed_in": "r²SCAN+rVV10", "starting_structure": "a calculated one, made by putting other elements into a structure from the Materials Project or the Crystallography Open Database and relaxing it with the learned potential PET-OMat"}, "values": {"sites": {"Pd": {"Vzz_1e21_V_per_m2": null}, "Ta": {"Vzz_1e21_V_per_m2": 12.3, "asymmetry": 0.95, "isotope": "181Ta", "quadrupole_coupling_size_MHz": 944, "highest_NQR_line_MHz": 182}, "Se1": {"Vzz_1e21_V_per_m2": -12.9, "asymmetry": 0.99}, "Se2": {"Vzz_1e21_V_per_m2": -5.64, "asymmetry": 0.13}, "S": {"Vzz_1e21_V_per_m2": 6.02, "asymmetry": 0.26, "Vzz_axis": "at 16° to its shortest bond (to Pd)", "isotope": "33S", "quadrupole_coupling_size_MHz": 10.1, "highest_NQR_line_MHz": 5.11}}}, "ground_state": {"method": "r²SCAN+rVV10", "program": "dft", "energy_above_hull_meV_per_atom": 6, "magnetic_order": "none"}, "notes_on_the_results": {"notes": ["In 10²¹ V/m², Vzz comes out as +2.55 (asymmetry 0.85) at Pd. That isn't given as a value, since it's what is left of large parts that cancel, on which our codes have disagreed.", "By Löwdin's projections, S's p orbital along the axis of Vzz holds 1.42 electrons, and the two across it 1.52 each on average. These counts move charge from anions to cations, so they compare only between sites with like neighbours, and to about 0.03 electron. In our tests an imbalance of under 0.2 electron followed the gradient poorly.", "At Ta, Se1 and Se2, a coarser mesh of k-points may change the gradient by up to a quarter, or by 0.04 × 10²¹ V/m² where it is small.", "Where the asymmetry is near 1, Vzz's sign and axis say little.", "The remaining notes are on the crystal's structure and ground state.", "The crystal lies 6 meV per atom above another structure of this formula, one from OQMD in space group C2/m too but with its atoms arranged differently."]}, "run_times": {"this_property": ["r²SCAN+rVV10 single point with electric field gradients, 2 runs (9 atoms): 24 s (1,152 k-points) and 44 s (2,304 k-points) on 16 vCPUs (AMD EPYC).", "r²SCAN+rVV10 single point (9 atoms, 480 k-points): 24 s on 16 vCPUs (AMD EPYC).", "Together these used 25 vCPU-minutes."]}}